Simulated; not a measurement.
{"formula": "C12H8Cl2N4Ni", "space_group": "P2_1/c", "property": "orbital make-up of the electronic states", "method": {"name": "r²SCAN+rVV10, with Löwdin's projections of the states", "program": "our DFT code", "known_error": "In our tests on 61 crystals, our DFT code and VASP agreed within 0.05 eV on a centre and 1 point on a share nine times in ten, but another choice of orbitals often changes a share by 10 to 60% of itself, and typically moves a centre by 0.1 eV, or by 0.3 for an early metal's d and 0.7 for a metal's p."}, "notes": ["Our DFT code projects the states on free atoms' orbitals, made orthogonal by Löwdin's method, and our own script averages over energy, so counts and shares are approximate.", "A shell's centre is the mean energy of the middle 80% of its filled states, over all its element's atoms, and its marks are the means around their 10% and 90% points. Its count includes its share of the bonds, so a formally empty shell has one too.", "Energies are from the valence-band top, and states are counted down to −12 eV. A shell may have gaps between its marks, so its centre is a mean and needn't be a level. Weight in a distant band can pull a mark far out, and the centre too.", "The shares of the highest filled and the lowest empty state are means over any states that are degenerate with them. Those within 0.3 eV can differ, since a flatter band nearby can outweigh that state.", "The rest of the states lies in shells that aren't named, such as most elements' outer s, or in no orbital, as between the atoms. Most metals' empty p shells aren't projected on, so their neighbours' counts and shares take in part of that weight.", "The remaining notes are on the crystal's structure and ground state.", "Without a U, the gap in r²SCAN+rVV10 of a compound with moments on an open d shell can be several times too narrow.", "r²SCAN+rVV10 can choose the wrong magnetic order, or give one to a crystal that really has none."], "caution": "Some of these results are doubtful; see the notes after them.", "values": {"filled_shells": {"Ni 3d": {"electrons_per_atom": 8.3, "centre_eV": -1.72, "lower_mark_eV": -4.1, "upper_mark_eV": -0.5}, "C 2p": {"electrons_per_atom": 2.6, "centre_eV": -5.34, "lower_mark_eV": -9.3, "upper_mark_eV": -1.9}, "N 2p": {"electrons_per_atom": 3.5, "centre_eV": -4.26, "lower_mark_eV": -8.4, "upper_mark_eV": -2.3}, "H 1s": {"electrons_per_atom": 0.7, "centre_eV": -6.45, "lower_mark_eV": -10.3, "upper_mark_eV": -3.9}, "Cl 3p": {"electrons_per_atom": 5.6, "centre_eV": -2.19, "lower_mark_eV": -4.0, "upper_mark_eV": -0.7}}, "shares_within_0.3_eV_of_the_valence_band_top_percent": {"Ni 3d": 36, "Cl 3p": 31, "N 2p": 20, "C 2p": 5, "H 1s": 2, "the rest": 7}, "shares_within_0.3_eV_of_the_conduction_band_bottom_percent": {"C 2p": 55, "N 2p": 36, "Ni 3d": 5, "Cl 3p": 1, "the rest": 3}, "shares_of_the_highest_filled_state_percent": {"Ni 3d": 35, "Cl 3p": 34, "N 2p": 18, "C 2p": 5, "H 1s": 1, "the rest": 7}, "shares_of_the_lowest_empty_state_percent": {"C 2p": 58, "N 2p": 37, "the rest": 4}, "other_spins_edge_below_the_valence_band_top_eV": 0.37, "other_spins_edge_above_the_conduction_band_bottom_eV": 0.01, "top_and_bottom_have_opposite_spins": false}, "structure": {"cell": {"a": 3.549, "b": 6.923, "c": 25.778, "beta": 90.75}, "sites": [["Ni", "2a", 0, 0, 0], ["C", "4e", -0.0458, 0.1514, 0.5681], ["C", "4e", 0.0024, 0.0349, 0.6112], ["C", "4e", 0.1214, 0.0771, 0.1142], ["C", "4e", 0.1273, 0.119, 0.6575], ["C", "4e", 0.1838, 0.1816, 0.1593], ["C", "4e", 0.2045, -0.002, 0.7011], ["N", "4e", 0.0164, 0.1579, 0.069], ["N", "4e", 0.2734, 0.6083, 0.2344], ["H", "4e", 0.1383, 0.5904, 0.9685], ["H", "4e", -0.053, 0.6182, 0.108], ["H", "4e", 0.1665, 0.5773, 0.6135], ["H", "4e", 0.2777, 0.1114, 0.1946], ["Cl", "4e", 0.4858, 0.2042, 0.9669]], "relaxed_in": "r²SCAN+rVV10", "starting_structure": "a measured one from the Crystallography Open Database"}, "ground_state": {"method": "r²SCAN+rVV10", "program": "our DFT code", "energy_above_hull_meV_per_atom": 280, "magnetic_order": "ferromagnetic", "kind_of_order_is_decided_in_this_method": false}, "notes_on_the_results": {"notes": ["What a shell has below the lowest energy that is counted, as in the 2s bands of N, O and F, is left out, so its count can be short. That limit may run through a band here, so the marks and centres of H 1s may depend on it.", "The remaining notes are on the crystal's structure and ground state.", "Its volume ends 7% smaller than in the measured structure from which it began. The calculation leaves out thermal and zero-point expansion.", "The magnetic order is undecided, since the lowest states are too close to rank with confidence."]}, "run_times": {"this_property": ["Our DFT code, r²SCAN+rVV10 single point with density of states (54 atoms, 84 k-points, 384-point k-mesh for the density of states, spin-polarised): 4.2 min on 16 vCPUs (AMD EPYC)."]}}